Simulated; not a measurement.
{"formula": "BaGe2As2", "space_group": "P4_2mc", "property": "electric field gradients and quadrupole couplings", "method": {"name": "r²SCAN+rVV10", "program": "dft", "known_error": "In our tests on 74 crystals, 83 quadrupole couplings of various elements lay typically 10% from the measured ones, and within 25% four times in five, though small ones can be far off."}, "notes": ["The gradients are for atoms at rest. Vzz is the tensor's principal value of largest size. A coupling is the size of eQVzz/h, for the isotope's tabulated quadrupole moment Q (Stone, IAEA, INDC(NDS)-0833, 2021). A site's number counts its element's sites in the structure's order."], "caution": "The crystal's structure or ground state is in some doubt; see the notes after the results.", "values": {"sites": {"Ba1": {"Vzz_1e21_V_per_m2": -1.97, "asymmetry": 0.04, "isotope": "137Ba", "quadrupole_coupling_size_MHz": 11.3, "highest_NQR_line_MHz": 5.63}, "Ba2": {"Vzz_1e21_V_per_m2": -2.05, "asymmetry": 0.31, "isotope": "137Ba", "quadrupole_coupling_size_MHz": 11.7, "highest_NQR_line_MHz": 5.94}, "Ge1": {"Vzz_1e21_V_per_m2": -3.0, "asymmetry": 0.02, "isotope": "73Ge", "quadrupole_coupling_size_MHz": 14.2, "highest_NQR_line_MHz": 2.37}, "Ge2": {"Vzz_1e21_V_per_m2": 2.54, "asymmetry": 0.6, "isotope": "73Ge", "quadrupole_coupling_size_MHz": 12.0, "highest_NQR_line_MHz": 1.95}, "As": {"Vzz_1e21_V_per_m2": -21.0, "asymmetry": 0.49, "Vzz_axis": "at 87° to its shortest bond (to Ge)", "isotope": "75As", "quadrupole_coupling_size_MHz": 158, "highest_NQR_line_MHz": 81.9}}}, "structure": {"cell": {"a": 7.815, "c": 8.663}, "sites": [["Ba", "2a", 0, 0, 0], ["Ba", "2c", 0, 0.5, 0.023], ["Ge", "4e", 0.1633, 0.5, 0.6076], ["Ge", "4e", 0.3346, 0.5, 0.3673], ["As", "8f", 0.2307, 0.2457, 0.7555]], "relaxed_in": "r²SCAN+rVV10", "starting_structure": "a measured one from the Crystallography Open Database"}, "ground_state": {"method": "r²SCAN+rVV10", "program": "dft", "energy_above_hull_meV_per_atom": 0, "magnetic_order": "none"}, "notes_on_the_results": {"notes": ["By Löwdin's projections, As's p orbital along the axis of Vzz holds 1.49 electrons, and the two across it 1.11 each on average. These counts move charge from anions to cations, so they compare only between sites with like neighbours, and to about 0.03 electron. In our tests such counts followed large changes of a gradient, but not always those of about 10%.", "The remaining notes are on the crystal's structure and ground state.", "In r²SCAN+rVV10, a gap as narrow as this crystal's is often half the real one, or less."]}, "run_times": {"this_property": ["r²SCAN+rVV10 single point with electric field gradients (20 atoms, 5×5×5 k-mesh): 17 s on 16 vCPUs (AMD EPYC).", "r²SCAN+rVV10 single point (20 atoms, 5×5×5 k-mesh): 28 s on 16 vCPUs (AMD EPYC).", "Together these used 12 vCPU-minutes."]}}